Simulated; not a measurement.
{"formula": "Zn2P2O7", "space_group": "C2/m", "property": "large polarons", "method": {"name": "r²SCAN, by Fröhlich's model and Feynman's solution of it, from the band masses, the Born charges and the vibrations at Γ", "program": "dft", "known_error": "In our tests on six simple semiconductors and halides, the electrons' coupling lay within 20% of the value that follows from measurements in five (listed by Devreese, arXiv:cond-mat/0004497) and was half of it in CuCl (whose measured phonon we took from memory), and holes, edges of d or f bands and compounds of Pb, Bi or Po weren't tested."}, "notes": ["Masses are in electron masses, at the polar phonons' energy from each band edge, and α is the Fröhlich coupling. The model leaves out short-range forces, which can trap a carrier whatever its α.", "Here k is in the reciprocal vectors of the cell that is given.", "The remaining notes are on the crystal's structure and ground state.", "A real form can lie above another if it is made at high pressure or temperature. DFT can also misrank two forms, as r²SCAN puts rutile above anatase, and hcp Co above bcc.", "The gap in r²SCAN is typically 20 to 30% too narrow, by our tests."], "caution": "Some of these results are doubtful; see the notes after them.", "structure": {"cell": {"a": 6.564, "b": 8.264, "c": 4.512, "beta": 104.86}, "sites": [["Zn", "4g", 0, 0.3094, 0], ["P", "4i", 0.2157, 0, 0.4071], ["O", "2c", 0, 0, 0.5], ["O", "4i", 0.382, 0, 0.7136], ["O", "8j", 0.2224, 0.153, 0.222]], "relaxed_in": "r²SCAN", "starting_structure": "a calculated one from the Materials Project"}, "values": {"electron_frohlich_coupling": 2.9, "electron_polaron_binding_meV": 158, "electron_polaron_mass_m_e": 0.78, "hole_frohlich_coupling": 5.69, "hole_polaron_binding_meV": null, "hole_polaron_mass_m_e": null, "mean_longitudinal_polar_phonon_meV": 52}, "ground_state": {"method": "r²SCAN", "program": "dft", "energy_above_hull_meV_per_atom": 10, "magnetic_order": "none"}, "notes_on_the_results": {"notes": ["ε∞ is 3.04 and ε₀ is 14.3, and 1/ε∞ − 1/ε₀, as a mean over directions, is 0.248. The longitudinal polar modes that screen most lie between 15 and 150 meV. One mean stands for them only roughly.", "Electrons, at Γ: the conductivity mass is 0.43, and α uses ⟨√m⟩² = 0.43. Summed over the polar modes, α is 2.90, and with a mean phonon of 52 meV the length √(ħ/2mω) is 13.0 Å. The polaron is bound by 158 meV, and its mass is 0.78.", "Holes, at the zone-boundary point k = (0, 0, 0.5): the conductivity mass is 1.4, and α uses ⟨√m⟩² = 1.6. Summed over the polar modes, α is 5.69, and with a mean phonon of 52 meV the length √(ħ/2mω) is 6.8 Å. The polaron is bound by 329 meV, and its mass is 15. With the band's anisotropy, the coupling is taken to add to the polaron's mass as α = 6.65 would in a round band. By direction and band, the masses run from about 0.94 to 5.6 or more, so one mass stands for them only roughly. The polaron's binding and mass count as no value, since so strongly coupled a carrier may well trap itself and hop, which a large polaron's model doesn't describe.", "The remaining notes are on the crystal's structure and ground state.", "The crystal lies 10 meV per atom above another structure of this formula, one from the Materials Project in space group Pbcm."]}, "run_times": {"this_property": ["r²SCAN DFPT Γ-point phonons, permittivity and Born charges with their ground state (11 atoms, 80 k-points, 80-point k-mesh for the density and further k-points of its own for the field's response): 18 s on 16 vCPUs (AMD EPYC).", "r²SCAN single point with band energies, 2 runs (11 atoms, 80 k-points, bands at 105 k-points): 6 to 7 s each on 4 vCPUs (AMD EPYC).", "Together these used 5.7 vCPU-minutes."]}}